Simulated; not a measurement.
{"formula": "AgCr3O9", "space_group": "C222_1", "property": "relaxed structure and formation energy", "method": {"name": "r²SCAN+U (U = 1 eV on Cr)", "program": "dft", "known_error": "On oxides and halides with a U in our tests, it missed measured formation enthalpies by 0.03 eV per atom and volumes by 1% on average. Its competing phases and elements may have used any of our builds. Put on one zero, their energies agreed within 0.13 meV per atom in nine of ten, but about one magnetic run in fifty ended in another state."}, "notes": ["A learned potential took the relaxation's first steps, and DFT finished it. No distortion of lower symmetry was looked for, except any that an order of spins or orbitals brings, so the crystal may be unstable against one.", "The hull is built from a list of measured and predicted phases of these elements, in the same method. Most of those were relaxed by a learned potential and then loosely by DFT, which in a few left the potential's cell as it was.", "The energies of the metals with a U, and of O₂, F₂ and Cl₂, each have a shift that is fitted to measured formation enthalpies.", "A label such as Cr1 counts that element's sites, in the structure's order.", "The formation energy is relative to fcc Ag, Cr's fitted energy and O₂'s fitted energy.", "Our list of phases has no other structure of this formula, so none was compared.", "r²SCAN+U can choose the wrong magnetic order, or give one to a crystal that really has none."], "caution": "Some of these results are doubtful; see the notes after them.", "structure": {"cell": {"a": 9.786, "b": 10.637, "c": 7.561}, "sites": [["Ag", "4a", 0.176, 0, 0], ["Cr", "4a", 0.7031, 0, 0], ["Cr", "8c", 0.0254, 0.293, 0.4654], ["O", "4b", 0, 0.346, 0.25], ["O", "8c", 0.006, 0.1462, 0.0199], ["O", "8c", 0.1016, 0.379, 0.9199], ["O", "8c", 0.1746, 0.3354, 0.5319], ["O", "8c", 0.2066, 0.0413, 0.6636]], "relaxed_in": "r²SCAN+U (U = 1 eV on Cr)", "before_relaxation": {"source": "a calculated one from the Alexandria database", "space_group": "C222_1", "cell": {"a": 9.965, "b": 10.845, "c": 7.955}, "sites": [["Ag", "4a", 0.1783, 0, 0], ["Cr", "4a", 0.7035, 0, 0], ["Cr", "8c", 0.0238, 0.2908, 0.4621], ["O", "4b", 0, 0.3345, 0.25], ["O", "8c", 0.0094, 0.1449, 0.0118], ["O", "8c", 0.1022, 0.3787, 0.9289], ["O", "8c", 0.1725, 0.337, 0.5251], ["O", "8c", 0.2065, 0.0374, 0.6599]]}}, "values": {"formation_energy_eV_per_atom": -1.407, "energy_above_hull_meV_per_atom": 112, "band_gap_eV": 0.0, "states_at_fermi_level_per_eV_per_atom": 0.19, "unenhanced_sommerfeld_coefficient_mJ_per_K2_per_mol_of_atoms": 0.45, "density_g_per_cm3": 3.44, "volume_Å3_per_atom": 15.13, "magnetic_order": "ferromagnetic", "kind_of_order_is_decided_in_this_method": true, "net_moment_μB_per_formula_unit": 1.0, "dimensions_of_bonding": 3, "is_polar": false, "nearest_neighbours_Å": {"Cr–O": 1.58, "Ag–O": 2.28}, "neighbours": {"Ag": "6 O (2 at 2.28, 2 at 2.29 and 2 at 2.60 Å) [AgO₆ octahedron, uneven bonds, angles 84 to 101°]", "Cr1 and Cr2": "4 O at 1.58 to 1.77 Å [CrO₄ tetrahedron, uneven bonds, angles 101 to 115°]", "O1 and O3": "2 Cr at 1.73 to 1.77 Å (128 to 142° apart)", "O2 and O4": "1 Cr at 1.59 to 1.61 Å and 1 Ag at 2.28 to 2.29 Å (Cr–O–Ag 139 to 144°)", "O5": "1 Cr at 1.58 Å and 1 Ag at 2.60 Å (Cr–O–Ag 142°)"}, "shortest_distances_of_other_pairs_Å": {"Cr–Cr": 3.15, "Ag–Cr": 3.67}, "lowest_mixture_of_other_formulas": [{"formula": "AgCr3O8", "space_group": "C2/m", "share_of_atoms": 0.923, "formation_energy_eV_per_atom": -1.646, "structure_is_from": "the Materials Project"}, {"formula": "O2", "share_of_atoms": 0.077}], "energy_above_that_mixture_meV_per_atom": 112}, "notes_on_the_results": {"notes": ["The states at the Fermi level are averaged over about 0.1 eV. Its bands overlap so little that this average may be what gives it most of them, so they and the Sommerfeld coefficient are only rough.", "Through its 6 O, Ag shares corners with 6 Cr. Through its 4 O, each Cr shares corners with 2 Ag and 2 Cr (Cr–O–Cr 128 to 142°).", "Occupations of the d shells' natural orbitals, out of 1 for each spin, with U = 1 eV on Cr: Cr1, majority 0.46 × 2, 0.44 × 2, 0.42 and minority 0.45 × 2, 0.42, 0.40, 0.38; Cr2, majority 0.73, 0.46 × 2, 0.45, 0.38 and minority 0.41 × 2, 0.38, 0.36, 0.27.", "The electrons with a U may settle in several states, and this is the lowest that a search found in this cell.", "It has no gap, as the valence and conduction bands overlap, by at least 0.11 eV.", "The crystal comes out as a metal with its U, which suits insulators: a U favours moments, and an order of charges or orbitals that would open a gap can be missed."]}, "run_times": {"relaxation_and_ground_state": ["The learned potential PET-OMat, first guess at the structure, which DFT may not use (26 atoms): 11 s on 4 vCPUs (AMD EPYC).", "r²SCAN+U single point, 4 runs (26 atoms, spin-polarised): from 18 s (16 k-points, light settings) to 49 s (32 k-points) on 4 vCPUs (AMD EPYC), summing to 2.1 min.", "r²SCAN+U single point, 22 runs: from 10 s (26 atoms, 96 k-points, light settings) to 1.8 min (52 atoms, 120 k-points, spin-polarised) on 16 vCPUs (AMD EPYC), summing to 12 min.", "r²SCAN+U search for the lowest filling of the orbitals, 2 runs (26 atoms, 8 k-points, spin-polarised, light settings): 27 s to 5.2 min each on 4 vCPUs (AMD EPYC).", "r²SCAN+U relaxation (26 atoms, 96 k-points, spin-polarised, 8 steps): 1.8 min on 16 vCPUs (AMD EPYC).", "r²SCAN+U single point with band energies, 4 runs (26 atoms, 240 k-points, spin-polarised): from 46 s (bands at 10 k-points) to 90 s (bands at 123 k-points) on 16 vCPUs (AMD EPYC), summing to 4.0 min.", "Together these used 5.2 vCPU-hours."]}}